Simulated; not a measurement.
{"formula": "Zr2CuZn6", "space_group": "P-3m1", "property": "electric field gradients and quadrupole couplings", "method": {"name": "r²SCAN", "program": "dft", "known_error": "In our tests on 74 crystals, 83 quadrupole couplings of various elements lay typically 10% from the measured ones, and within 25% four times in five, though small ones can be far off."}, "notes": ["The gradients are for atoms at rest. Vzz is the tensor's principal value of largest size. A coupling is the size of eQVzz/h, for the isotope's tabulated quadrupole moment Q (Stone, IAEA, INDC(NDS)-0833, 2021)."], "caution": "Some of these results are doubtful; see the notes after them.", "structure": {"cell": {"a": 5.42, "c": 5.534}, "sites": [["Zr", "2d", "1/3", "2/3", 0.1349], ["Cu", "1a", 0, 0, 0], ["Zn", "6i", 0.1758, 0.8242, 0.6746]], "relaxed_in": "r²SCAN", "starting_structure": "a calculated one from the Alexandria database"}, "values": {"sites": {"Zr": {"Vzz_1e21_V_per_m2": 5.05, "asymmetry": 0.0, "isotope": "91Zr", "quadrupole_coupling_size_MHz": 21.5, "highest_NQR_line_MHz": 6.45}, "Cu": {"Vzz_1e21_V_per_m2": 1.38, "asymmetry": 0.0, "Vzz_axis": "along c", "isotope": "63Cu", "quadrupole_coupling_size_MHz": 7.32, "highest_NQR_line_MHz": 3.66}, "Zn": {"Vzz_1e21_V_per_m2": 2.55, "asymmetry": 0.35, "isotope": "67Zn", "quadrupole_coupling_size_MHz": 7.53, "highest_NQR_line_MHz": 2.21}}}, "ground_state": {"method": "r²SCAN", "program": "dft", "energy_above_hull_meV_per_atom": 56, "magnetic_order": "none"}, "notes_on_the_results": {"notes": ["By Löwdin's projections, Cu's d orbitals hold 9.76 electrons, and dxy + dx²−y² − (dxz + dyz)/2 − dz² is −0.01, with z along the axis of Vzz. These counts move charge from anions to cations, so they compare only between sites with like neighbours, and to about 0.03 electron. A positive imbalance makes Vzz more positive, but uneven p orbitals, which aren't counted, often outweigh it.", "At Zr and Zn, a coarser mesh of k-points may change the gradient by up to a quarter, or by 0.04 × 10²¹ V/m² where it is small."]}, "run_times": {"this_property": ["r²SCAN single point with electric field gradients, 2 runs (9 atoms): 10 s (1,440 k-points) and 21 s (15×15×15 k-mesh) on 16 vCPUs (AMD EPYC).", "r²SCAN single point (9 atoms, 9×9×9 k-mesh): 25 s on 4 vCPUs (AMD EPYC).", "Together these used 9.9 vCPU-minutes."]}}